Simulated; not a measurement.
{"formula": "RhPt6In", "space_group": "C2/m", "property": "electric field gradients and quadrupole couplings", "method": {"name": "r²SCAN", "program": "dft", "known_error": "These runs use the DFT code's usual PAW data, as the ground state did."}, "notes": ["The gradients are for atoms at rest. Vzz is the tensor's principal value of largest size. A coupling is the size of eQVzz/h, for the isotope's tabulated quadrupole moment Q (Stone, IAEA, INDC(NDS)-0833, 2021). A site's number counts its element's sites in the structure's order.", "Spin–orbit coupling is left out, which can move the gradients at and beside Pt and In. In our tests it moved some heavy elements' by next to nothing, and Bi's in Bi₂Se₃ by over half.", "The gradients are those of the magnetic state, whose order, uneven filling of the orbitals or slight distortion can give a site a gradient or an asymmetry that the structure's symmetry forbids. Where it makes a site's atoms differ, the largest is given. An NQR line leaves out the hyperfine field of that order, which would split it.", "The remaining notes are on the crystal's structure and ground state.", "The magnetic orders were compared without spin–orbit coupling, which is strong on Rh, and can change which is lowest.", "r²SCAN can give a metal moments that are too large, or that the real one lacks, and can choose the wrong order."], "caution": "Some of these results are doubtful; see the notes after them.", "values": {"sites": {"Rh": {"Vzz_1e21_V_per_m2": 2.05, "asymmetry": 0.6}, "Pt1": {"Vzz_1e21_V_per_m2": 1.99, "asymmetry": 0.03, "Vzz_axis": "at 44° to its shortest bond (to Rh)"}, "Pt2": {"Vzz_1e21_V_per_m2": 0.44, "asymmetry": 0.42, "Vzz_axis": "along c"}, "Pt3": {"Vzz_1e21_V_per_m2": -6.8, "asymmetry": 0.04, "Vzz_axis": "at 44° to its shortest bond (to Pt)"}, "In": {"Vzz_1e21_V_per_m2": -0.96, "asymmetry": 0.66, "isotope": "115In", "quadrupole_coupling_size_MHz": 18.0, "highest_NQR_line_MHz": 2.89}}}, "structure": {"cell": {"a": 8.881, "b": 3.963, "c": 7.932, "beta": 116.49}, "sites": [["Rh", "2a", 0, 0, 0], ["Pt", "4i", 0.2476, 0, 0.3696], ["Pt", "4i", 0.2493, 0, 0.8777], ["Pt", "4i", 0.4989, 0, 0.757], ["In", "2c", 0, 0, 0.5]], "relaxed_in": "r²SCAN", "starting_structure": "a calculated one from the Alexandria database"}, "ground_state": {"method": "r²SCAN", "program": "dft", "energy_above_hull_meV_per_atom": 49, "magnetic_order": "ferromagnetic"}, "notes_on_the_results": {"notes": ["At Pt2, a coarser mesh of k-points changes the gradient by 6%.", "By Löwdin's projections in the DFT code, Pt1's d orbitals hold 9.03 electrons, and dxy + dx²−y² − (dxz + dyz)/2 − dz² is −0.04, with z along the axis of Vzz; Pt2's d orbitals hold 8.95 electrons, and dxy + dx²−y² − (dxz + dyz)/2 − dz² is 0.00, with z along the axis of Vzz; Pt3's d orbitals hold 9.01 electrons, and dxy + dx²−y² − (dxz + dyz)/2 − dz² is +0.01, with z along the axis of Vzz. These counts move charge from anions to cations, so they compare only between sites with like neighbours, and to about 0.03 electron. A positive imbalance makes Vzz more positive, but uneven p orbitals, which aren't counted, often outweigh it.", "The gradient at Pt1, Pt2 and Pt3 is what is left of large parts that cancel.", "At Rh and In, a coarser mesh of k-points may change the gradient by up to a quarter, or by 0.04 × 10²¹ V/m² where it is small.", "We haven't compared a gradient at Pt1, Pt2 and Pt3 with measurement, so the known error doesn't cover it."]}, "run_times": {"this_property": ["r²SCAN single point with electric field gradients (8 atoms, 3,630 k-points, spin-polarised): 3.9 min on 16 vCPUs (Intel Xeon).", "r²SCAN single point with electric field gradients on a coarser k-mesh as a check (8 atoms, 1,512 k-points, spin-polarised): 2.0 min on 16 vCPUs (Intel Xeon).", "r²SCAN single point (8 atoms, 1,296 k-points, spin-polarised): 83 s on 16 vCPUs (AMD EPYC).", "Together these used 1.9 vCPU-hours."]}}